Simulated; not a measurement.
{"formula": "Sr2Ge", "space_group": "Pnma", "property": "surface energy and band edges", "of": {"face": "(1 0 1)", "termination": "SrGe, with Sr at 0.23 Å beneath it as cut"}, "method": {"name": "r²SCAN on a slab, with HSE06 for the band edges that are marked so", "program": "dft", "known_error": "In our tests on ten faces, ionisation energies were on average 0.4 eV off in HSE06 and 0.8 in r²SCAN, and up to 1.1 and 1.7 too low (MgO), and seven faces' affinities 0.3 and 0.4 eV off on average, and up to 0.9 and 1.2; the surface energy is untested."}, "notes": ["The band edges given are the crystal's own.", "The surface stress is rough: in our test on one face of a metal, it went from 0.8 to 1.9 N/m with the mesh and the thickness.", "The cut breaks 12.3 Sr–Ge (3.18 to 3.47 Å) and 9.2 Sr–Sr (3.85 to 3.86 Å) bonds per nm², for the two new faces together.", "The Sr–Sr pairs were taken for bonds by their distances alone. Here those atoms are at most weakly bonded to each other, so those pairs are better read as contacts.", "The slab is bare and stoichiometric. A learned potential (PET-OMat) chose its cut and starting positions, from which r²SCAN relaxed it, with its middle held. A reconstruction may have been missed."], "caution": "Some of these results are doubtful; see the notes after them.", "structure": {"cell": {"a": 8.161, "b": 5.166, "c": 9.586}, "sites": [["Sr", "4c", 0.018, 0.25, 0.1737], ["Sr", "4c", 0.1502, 0.25, 0.5793], ["Ge", "4c", 0.2533, 0.25, 0.8994]], "relaxed_in": "r²SCAN", "starting_structure": "a measured one from the Crystallography Open Database", "slab": {"atoms": 36, "thickness_A": 18.6, "surface_cell": {"a": 5.17, "b": 12.59, "gamma": 90.0}}}, "values": {"surface_energy_J_per_m2": 0.74, "ionisation_energy_eV": 2.93, "electron_affinity_eV": 2.26, "ionisation_energy_hse06_eV": 3.01, "electron_affinity_hse06_eV": 2.2, "work_function_eV": 2.67, "gap_at_face_eV": 0.0, "tensile_surface_stress_averaged_over_directions_N_per_m": 0.1, "outer_atoms_move_out_from_slab_middle_A": {"Sr": 0.25, "Ge": -0.3}}, "ground_state": {"method": "r²SCAN", "program": "dft", "energy_above_hull_meV_per_atom": 0, "magnetic_order": "none"}, "notes_on_the_results": {"notes": ["The face has states of its own at the Fermi level. Moments or a larger reconstruction could open a gap and lower the energy.", "HSE06 was run on a mesh that is coarse for a slab with no gap, so its band edges are less sure.", "Another cut of this face gives 0.73 J/m², as the mean of its two sides.", "The remaining notes are on the crystal's structure and ground state.", "At its size, the gap in r²SCAN is typically 20 to 40% too narrow, by our tests, and can be under half the real one."]}, "run_times": {"this_property": ["The learned potential PET-OMat, first guess at the structure, which DFT may not use (12 atoms): 10 s on 4 vCPUs (AMD EPYC).", "The learned potential PET-OMat, screening and relaxations of candidate slabs, 3 runs (at most 128 atoms): from 60 s (1 face) to 5.3 min (13 faces) on 16 vCPUs (AMD EPYC), summing to 7.5 min.", "r²SCAN relaxation in a fixed cell, 12 runs (cell with vacuum): from 15 s (24 atoms, 21 k-points, 2 steps) to 79 s (36 atoms, 21 k-points, 5 steps) on 16 vCPUs (AMD EPYC), summing to 7.8 min.", "r²SCAN single point, 13 runs: from 14 s (24 atoms, 18 k-points, cell with vacuum) to 2.5 min (36 atoms, 55 k-points, cell with vacuum) on 16 vCPUs (AMD EPYC), summing to 9.8 min.", "r²SCAN single point, 8 runs: from 16 s (12 atoms, 90 k-points) to 51 s (24 atoms, 8 k-points, cell with vacuum) on 4 vCPUs (AMD EPYC), summing to 3.8 min.", "r²SCAN single point with band energies, 4 runs (36 atoms, cell with vacuum): from 43 s (18 k-points, bands at 18 k-points) to 77 s (24 k-points, bands at 22 k-points) on 16 vCPUs (AMD EPYC), summing to 3.8 min.", "r²SCAN single point with band energies (12 atoms, 54 k-points, bands at 1 k-point): 11 s on 4 vCPUs (AMD EPYC).", "HSE06 single point with band energies (12 atoms, 54 k-points, bands at 3 k-points): 28 s on 32 vCPUs (AMD EPYC).", "HSE06 single point, 5 runs (24 atoms, 8 k-points, cell with vacuum): 9.4 to 19 min each on 16 vCPUs (AMD EPYC), summing to 65 min.", "Together these used 25 vCPU-hours.", "These runs were for 5 cuts of its faces together."]}}